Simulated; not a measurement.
{"formula": "Ru2Ir", "space_group": "C2/m", "property": "relaxed structure and formation energy", "method": {"name": "r²SCAN", "program": "dft", "known_error": "On alloys and other crystals with few anions or none in our tests, it missed measured formation enthalpies by 0.05 eV per atom and volumes by 1.5% on average. Its competing phases and elements may have used any of our builds. Put on one zero, their energies agreed within 0.13 meV per atom in nine of ten, but about one magnetic run in fifty ended in another state."}, "notes": ["A learned potential took the relaxation's first steps, and DFT finished it. No distortion of lower symmetry was looked for, except any that an order of spins or orbitals brings, so the crystal may be unstable against one.", "The values with spin–orbit coupling rest on a further run, with no atom moved. All the others leave it out.", "The hull is built from a list of measured and predicted phases of these elements, in the same method. Most of those were relaxed by a learned potential and then loosely by DFT, which in a few left the potential's cell as it was.", "In our tests the cohesive energies of 22 transition metals missed by 0.4 eV per atom on average, and a compound carries its elements' errors in proportion.", "The states at the Fermi level are averaged over about 0.1 eV.", "A label such as Ru1 counts that element's sites, in the structure's order.", "The formation energy is relative to hcp Ru and fcc Ir."], "structure": {"cell": {"a": 9.799, "b": 2.713, "c": 6.373, "beta": 103.66}, "sites": [["Ru", "4i", 0.1405, 0, 0.0284], ["Ru", "4i", 0.1955, 0, 0.6409], ["Ir", "4i", 0.4718, 0, 0.6956]], "relaxed_in": "r²SCAN", "before_relaxation": {"source": "a calculated one from the Alexandria database", "space_group": "C2/m", "cell": {"a": 9.879, "b": 2.738, "c": 6.431, "beta": 103.63}, "sites": [["Ru", "4i", 0.1403, 0, 0.029], ["Ru", "4i", 0.1953, 0, 0.6405], ["Ir", "4i", 0.4721, 0, 0.6957]]}}, "values": {"formation_energy_eV_per_atom": -0.052, "energy_above_hull_meV_per_atom": 5, "cohesive_energy_eV_per_atom": 6.62, "band_gap_eV": 0.0, "states_at_fermi_level_per_eV_per_atom": 0.77, "unenhanced_sommerfeld_coefficient_mJ_per_K2_per_mol_of_atoms": 1.83, "density_g_per_cm3": 15.91, "volume_Å3_per_atom": 13.72, "magnetic_order": "none", "formation_energy_with_spin_orbit_eV_per_atom": -0.056, "band_gap_with_spin_orbit_eV": 0.0, "states_at_fermi_level_with_spin_orbit_per_eV_per_atom": 0.79, "dimensions_of_bonding": 3, "is_polar": false, "nearest_neighbours_Å": {"Ru–Ru": 2.63, "Ru–Ir": 2.65}, "neighbours": {"Ru1": "8 Ru at 2.63 to 2.71 Å and 4 Ir (2 at 2.66 and 2 at 2.72 Å) [anticuboctahedron]", "Ru2": "5 Ir (1 at 2.65, 2 at 2.67 and 2 at 2.73 Å) and 7 Ru at 2.65 to 2.71 Å [anticuboctahedron]", "Ir": "9 Ru at 2.65 to 2.73 Å and 3 Ir (1 at 2.68 and 2 at 2.71 Å) [anticuboctahedron]"}, "lowest_mixture_of_other_formulas": [{"formula": "Ru3Ir", "space_group": "P6_3/mmc", "share_of_atoms": 0.667, "formation_energy_eV_per_atom": -0.058, "structure_is_from": "the Materials Project"}, {"formula": "RuIr", "space_group": "Pmma", "share_of_atoms": 0.333, "formation_energy_eV_per_atom": -0.052, "structure_is_from": "our own calculations"}], "energy_above_that_mixture_meV_per_atom": 4}, "notes_on_the_results": {"notes": ["The crystal lies 5 meV per atom above another structure of this formula, one from Alexandria in space group Cmcm. That structure has a formation energy of −0.057 eV per atom and 13.7 Å³ per atom, and is listed with 6 atoms in its primitive cell. On its own mesh of k-points, that structure's gap is zero in r²SCAN.", "No lower state came from starting with parallel or opposed spins."]}, "run_times": {"relaxation_and_ground_state": ["The learned potential PET-MAD, first guess at the structure, which DFT may not use (6 atoms): 9 s on 4 vCPUs (AMD EPYC).", "r²SCAN single point, 10 runs (6 atoms): from 8 s (120 k-points, spin-polarised) to 32 s (432 k-points, spin-polarised, light settings) on 4 vCPUs (Intel Xeon), summing to 3.2 min.", "r²SCAN single point, 2 runs (12 atoms, spin-polarised, light settings): 14 s (216 k-points) and 19 s (240 k-points) on 16 vCPUs (Intel Xeon).", "r²SCAN relaxation, 2 runs (6 atoms): 11 s (480 k-points, 5 steps) and 15 s (1,152 k-points, 4 steps) on 16 vCPUs (Intel Xeon).", "r²SCAN single point with band energies (6 atoms, 540 k-points, bands at 776 k-points): 8 s on 16 vCPUs (AMD EPYC).", "r²SCAN single point with density of states (6 atoms, 240 k-points, 1,920-point k-mesh for the density of states): 7 s on 16 vCPUs (Intel Xeon).", "r²SCAN+SOC single point with density of states (6 atoms, 240 k-points, 1,920-point k-mesh for the density of states): 34 s on 16 vCPUs (Intel Xeon).", "Together these used 42 vCPU-minutes."]}}